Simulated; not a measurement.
{"series": "Loss of SMe from Ge(SMe)Z3 as a radical, in the gas", "what_changes": "the ligand Z, which stays", "about": "These values are gathered from the members' own records, and the series may have further members that aren't given here. A pair of members is compared in the methods that have both. The methods disagree on it if two put it in opposite orders, each by more than any stated margin, and it's otherwise too close to tell if one is within that margin. Signs are counted likewise. A percentage is null where the mean size is within the margin. Agreement between methods doesn't show that they're right.", "quantities": [{"quantity": "the reaction's enthalpy at 298 K, in kJ/mol", "methods_and_checks": ["Single points, in Gaussian bases, on PBE0-D3(BJ) structures, with shared vibrational and spin–orbit terms. CCSD(T) is in a triple-zeta basis, with MP2's correction to quadruple zeta. A member may never have been made. The check that follows covers only the members that are marked as within it. On 36 measured main-group bond enthalpies (nearly all to H, halogens or alkyls, and none of them to Ga or In), ωB97M-V is off by a mean of 10 kJ/mol (3.1%), and passes the marks that were set beforehand."], "members": [{"member": "GeH3(SMe) (Z = H)", "ωB97M-V": 303.0, "PBE0-D3(BJ)": 301.3, "r²SCAN-D4": 293.1, "ωB97M(2)": 310.0, "CCSD(T)": 306.1}, {"member": "GeMe3(SMe) (Z = Me)", "ωB97M-V": 325.9, "PBE0-D3(BJ)": 321.7, "r²SCAN-D4": 313.6, "ωB97M(2)": 333.1, "CCSD(T)": 330.5}, {"member": "GeCl3(SMe) (Z = Cl)", "ωB97M-V": 292.4, "PBE0-D3(BJ)": 288.2, "r²SCAN-D4": 278.7, "ωB97M(2)": 304.2, "CCSD(T)": 302.8}, {"member": "Ge(SMe)4 (Z = SMe, methanethiolato)", "ωB97M-V": 300.6, "PBE0-D3(BJ)": 294.3, "r²SCAN-D4": 282.4, "ωB97M(2)": 310.3, "CCSD(T)": 306.1}], "agreement": {"margin": 4.0, "all methods": {"on_each_member's_sign": {"agree": 4, "disagree": 0}, "on_each_pair's_order": {"agree": 3, "disagree": 0, "too_close_to_tell": 3}}, "PBE0-D3(BJ) against ωB97M-V": {"on_each_member's_sign": {"agree": 4, "disagree": 0}, "on_each_pair's_order": {"agree": 5, "disagree": 0, "too_close_to_tell": 1}, "mean_difference": -4.1, "mean_absolute_difference_as_percent_of_the_mean_size": 1.3, "mean_absolute_difference_in_changes_between_members_as_percent_of_their_mean_size": 13.4}, "r²SCAN-D4 against ωB97M-V": {"on_each_member's_sign": {"agree": 4, "disagree": 0}, "on_each_pair's_order": {"agree": 4, "disagree": 0, "too_close_to_tell": 2}, "mean_difference": -13.5, "mean_absolute_difference_as_percent_of_the_mean_size": 4.4, "mean_absolute_difference_in_changes_between_members_as_percent_of_their_mean_size": 25.6}, "ωB97M(2) against ωB97M-V": {"on_each_member's_sign": {"agree": 4, "disagree": 0}, "on_each_pair's_order": {"agree": 5, "disagree": 0, "too_close_to_tell": 1}, "mean_difference": 8.93, "mean_absolute_difference_as_percent_of_the_mean_size": 2.9, "mean_absolute_difference_in_changes_between_members_as_percent_of_their_mean_size": 16.4}, "CCSD(T) against ωB97M-V": {"on_each_member's_sign": {"agree": 4, "disagree": 0}, "on_each_pair's_order": {"agree": 3, "disagree": 0, "too_close_to_tell": 3}, "mean_difference": 5.9, "mean_absolute_difference_as_percent_of_the_mean_size": 1.9, "mean_absolute_difference_in_changes_between_members_as_percent_of_their_mean_size": 22.2}}}, {"quantity": "the length of the bond that breaks, in Å", "methods_and_checks": ["Relaxed in PBE0-D3(BJ), in the DFT code. On 33 measured gas-phase bond lengths, PBE0-D3(BJ) is off by a mean of 0.009 Å (0.5%), and passes the marks that were set beforehand."], "members": [{"member": "GeH3(SMe) (Z = H)", "PBE0-D3(BJ)": 2.209}, {"member": "GeMe3(SMe) (Z = Me)", "PBE0-D3(BJ)": 2.23}, {"member": "GeCl3(SMe) (Z = Cl)", "PBE0-D3(BJ)": 2.174}, {"member": "Ge(SMe)4 (Z = SMe, methanethiolato)", "PBE0-D3(BJ)": 2.21}]}]}